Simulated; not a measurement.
{"property": "binding of a point defect to a dislocation", "host": "AlSb", "host_structure": "zinc-blende", "dislocation": "30° Shockley partial", "burgers_vector": "1/6⟨112⟩, 2.52 Å long", "line": "⟨110⟩", "glide_plane": "{111}", "core": "Sb core", "form": "glide set, with its core atoms paired along the line", "defect": "P in place of Sb", "series": ["Substitutes for Sb, and its vacancy, at the 30° Shockley partial (Sb core) in AlSb, by defect", "P in place of Sb at the dislocations of AlSb, by dislocation"], "definition": "The defect's energy in the perfect crystal less that at its best place found at the core, each over the same cell without it, so that a positive value means attraction. The defect is defined by the atoms added and removed, and may take any shape. The main value has the Fermi level at the middle of each method's own gap, and on each side the charge that HSE06 makes stable there, among those found. The cores' own bands keep their filling.", "cell": "A periodic cell of 576 atoms, 17.5 Å long along the line, has two straight dislocations of opposite sign, joined by a ribbon of intrinsic stacking fault. Each lies 21 Å from the nearest other, and the cell was strained to cancel its mean stress, except along the line. The two cores are chemically unlike, and can carry opposite charges, which shifts each one's electrostatic potential. One dislocation takes the defect.", "method": "Plane-wave PAW DFT in our DFT code, at 0 K, with no vibrations or spin–orbit coupling. Every run has a cutoff of 330 eV (the middle of its fade, and below the program's default for many elements), with our DFT code's larger frozen core for Sb, and Gaussian smearing of 0.01 eV. r²SCAN relaxed the structures, at its own lattice. The values in HSE06 and a dielectric-dependent r²SCAN hybrid (9.7% exact exchange, which is 1/ε∞ in r²SCAN) are single points on those. Each supercell's energy follows our DFT code's search for lower electronic states, magnetic ones included. The reference is a perfect supercell of 576 atoms with the same length along the line. Forces are under 0.02 eV/Å, at the k-point (¼, ¼, ¼). Charged cells have Kumagai and Oba's correction, with r²SCAN's static permittivity (a mean of 11.6), and the two cells are aligned by the potential at the atoms farthest from the cores. A charge counts only where our own test finds its carriers bound to the defect, and not spread through the cell or along a core. A carrier that only a hybrid's own relaxation would trap is missed.", "search": "At the core the learned potential PET-MAD made 62 relaxations, from unlike sites and from random leaps. At each charge of the main search another learned potential relaxed 42 starts. DFT relaxed 25 structures: the lowest of those and some sites picked for their strain or bonding, and at other charges its own lowest and some with a bond opened. The perfect crystal was searched likewise, with 3 in DFT.", "known_errors": "This kind of calculation missed its small check against measurements. In Si, r²SCAN binds neutral O 44% and neutral B 90% more strongly than measured, and neutral Au 53% more weakly, though measurements average over sites. A weaker check of sites, mostly against images of nitride alloys, passed with 9 of 10: in eight cases in GaN, AlN and diamond (four from one experiment) r²SCAN puts the solute on the observed side of the core, as its size alone would, and in GaN it picks the dislocation that gathers more Al, but not the one that gathers more Mg. Binding energies in other hosts, and the charge levels, are unchecked. In 15 repeats, a cell with 1.8 times the atoms changed r²SCAN's binding by 0.025 eV (3%) on average, and by up to 0.08 eV (20%) for a charged dopant in GaAs. In 5, a longer line changed it by 0.016 eV (1%) on average. In 29 random cases, two searches from different seeds, one twice as wide and neither with exchanges of atoms, gave main values within 0.05 eV in 25. For a vacancy and an interstitial in SiC they differed by 0.6 and 0.7 eV (19 and 66%). In 6 cases the energy at some charge differed by over 0.1 eV, so the other charges and the levels are less sure. On 67 bindings in 14 semiconductors, r²SCAN in VASP differed by 0.024 eV (2%) on average, and at most by 0.18 eV (43%), for Cu in InP. That leaves out five in which VASP ended in another spin state, and those in which it gave no value. In 58 tests of r²SCAN, PBEsol and RPBE on small cells, these settings gave forces within 0.5% of those at 600 eV with the default cores.", "charge": {"at_the_core": 0, "in_the_perfect_crystal": 0}, "binding_energy_eV": {"r²SCAN": 0.29, "HSE06": 0.3, "dielectric-dependent r²SCAN hybrid": 0.3}, "agreement": "All find attraction. They span 0.01 eV, or 3% of their mean size.", "second_code": {"about": "r²SCAN single points on the same structures and k-points, in VASP at 520 eV with its own PAW files and from the same starting moments, with the charge 0 on both sides.", "binding_eV": {"VASP": 0.3, "our DFT code": 0.29}}, "by_charge": {"+2": {"r²SCAN at the core": "leaves holes in a band", "r²SCAN in the perfect crystal": "leaves holes in a band"}, "0": {"r²SCAN at the core": "4 Al at 2.40–2.43 Å, 0.0 μB", "r²SCAN in the perfect crystal": "4 Al at 2.45 Å, 0.0 μB", "binding_eV": {"r²SCAN": 0.29, "HSE06": 0.3}}, "−1": {"r²SCAN at the core": "4 Al at 2.40–2.44 Å, 1.0 μB, but not stable while the clean core is neutral, so the core itself may hold these carriers", "r²SCAN in the perfect crystal": "not calculated"}, "−2": {"r²SCAN at the core": "4 Al at 2.40–2.44 Å, 0.0 μB, but not stable while the clean core is neutral, so the core itself may hold these carriers", "r²SCAN in the perfect crystal": "leaves electrons in a band"}, "−3": {"r²SCAN at the core": "4 Al at 2.39–2.45 Å, 1.0 μB, but not stable while the clean core is neutral, so the core itself may hold these carriers", "r²SCAN in the perfect crystal": "not calculated"}}, "charge_levels": {"about": "Transitions between the charges that count, in eV above the perfect crystal's valence edge, so with no shallow, hydrogen-like ones. HSE06 has only the charges that r²SCAN makes stable, or nearly so, in or near its gap, at the core or in the crystal. The core's are given only within the window in which the clean core stays neutral, as judged by the clean array's bands and by opening a bond to trap two carriers.", "r²SCAN": {"crystal's_gap": 1.52, "in_the_perfect_crystal": "none found", "window": [0.14, 0.78], "at_the_core": "none found", "binding_eV_with_the_Fermi_level_at_the_window's_ends": [0.29, 0.31]}, "HSE06": {"crystal's_gap": 1.79, "in_the_perfect_crystal": "none found", "window": [0.14, 1.01], "at_the_core": "none found", "binding_eV_with_the_Fermi_level_at_the_window's_ends": [0.3, 0.32]}}, "by_place": {"about": "r²SCAN's binding at each unlike place that it relaxed, with the charge 0 there and in the perfect crystal.", "columns": ["x from the core's middle (Å)", "y", "the clean site's volume (% over the crystal's)", "nearest atoms", "binding (eV)"], "rows": [[1.2, -4.6, -4.5, "4 Al at 2.40–2.43 Å", 0.29], [1.2, -4.6, 1.4, "4 Al at 2.40–2.44 Å", 0.27], [-2.7, -4.5, -2.5, "4 Al at 2.41–2.47 Å", 0.16], [3.6, -0.9, -3.8, "4 Al at 2.40–2.46 Å", 0.15], [10.7, 9.8, 0.0, "4 Al at 2.45 Å", 0.0, "between the dislocations"], [1.1, -4.5, 1.4, "4 Al at 2.43–2.48 Å", -0.05], [-0.1, -1.1, 8.3, "3 Al + 1 Sb at 2.41–2.69 Å", -0.31], [-0.2, -1.1, 7.6, "3 Al + 1 Sb at 2.40–2.68 Å", -0.31]]}, "structures_in_r²SCAN": {"about": "Of the main states. Atoms are given in Å from the guest, with z along the line, and at the core y normal to {111}. The crystal's nearest neighbours are 2.68 Å apart. A Löwdin charge depends on its basis, and suits only a comparison of the two places.", "clean_core": {"period_ang": 8.74, "in_8.74_ang_of_line": {"rings_of_3_4_5_or_7_atoms": {"5": 3}, "atoms_without_their_four_usual_neighbours": {"Sb bonded to 3 Al and 1 Sb": 2}}, "shortest_and_longest_bonds_ang": {"Al–Sb": [2.63, 2.77], "Sb–Sb": [2.93, 2.93]}, "least_and_greatest_bond_angle_deg": [92, 124]}, "at_the_core": {"ang_from_the_core's_middle": 4.8, "side": "the extra half-plane's (compressed)", "clean_site's_Voronoi_volume_percent_over_the_crystal's": -4.5, "clean_site's_neighbours": {"Al": 4}, "electron's_potential_energy_at_the_clean_site_over_the_far_atoms'_eV": -0.04, "nearest_atoms": "4 Al at 2.40–2.43 Å", "ang_off_its_site": 0.04, "host_atoms_that_moved_over_0.3_bonds": 0, "Lowdin_charge_e": -0.32, "moment_added_to_the_cell_muB": 0.0, "atoms": ["P 0.00 0.00 0.00", "Al -1.22 0.84 -1.88", "Al -0.01 -2.40 0.00", "Al -1.18 0.84 1.95", "Al 2.24 0.94 -0.18", "Sb -1.23 3.49 1.49", "Sb -1.31 3.50 -1.42", "Sb 3.62 0.17 1.97", "Sb 1.20 -3.36 2.17", "Sb 1.21 -3.36 -2.19", "Sb -2.51 -3.37 0.14", "Sb -3.77 0.09 -1.91", "Sb -0.10 0.21 -4.30", "Sb 3.62 0.17 -2.36", "Sb -0.10 0.20 4.33", "Sb 2.39 3.65 -0.36", "Sb -3.73 0.11 2.37"]}, "in_the_perfect_crystal": {"nearest_atoms": "4 Al at 2.45 Å", "ang_off_its_site": 0.0, "host_atoms_that_moved_over_0.3_bonds": 0, "Lowdin_charge_e": -0.32, "moment_added_to_the_cell_muB": 0.0, "relaxation_volume_from_the_cell's_pressure_ang3": -21.3, "atoms": ["P 0.00 0.00 0.00", "Al 0.00 -2.45 0.00", "Al 2.31 0.82 0.00", "Al -1.15 0.81 -2.00", "Al -1.15 0.81 2.00", "Sb -1.24 3.51 -2.15", "Sb -1.24 3.51 2.15", "Sb -3.72 0.00 2.15", "Sb 3.72 0.00 2.15", "Sb 2.48 3.51 0.00", "Sb -3.72 0.00 -2.15", "Sb 1.24 -3.51 2.15", "Sb 3.72 0.00 -2.15", "Sb 1.24 -3.51 -2.15", "Sb -2.48 -3.51 0.00", "Sb 0.00 0.00 -4.31", "Sb 0.00 0.00 4.31"]}}, "run_times": ["r²SCAN relaxation of the host alone in the dipole's cell, with a search for lower electronic states, in our DFT code (576 atoms): 37 s on one H100.", "a search of a defect's sites and shapes, with the learned potential PET-MAD, 2 runs (576 atoms): 135 to 138 s each on 16 vCPUs (AMD EPYC, Intel Xeon).", "r²SCAN relaxation of the defect in the dipole's cell, with a search for lower electronic states, in our DFT code, 25 runs (576 atoms): 34 to 112 s each on one H100.", "relaxations with a learned potential, and not DFT, 8 runs (576 atoms): 2 to 20 s each on one shared H100.", "r²SCAN relaxation of the host after the guest has left, in the dipole's cell, with a search for lower electronic states, in our DFT code, 4 runs (576 atoms): 35 to 53 s each on one H100.", "HSE06 single point of the defect in the dipole's cell, with a search for lower electronic states, in our DFT code, 3 runs (576 atoms): 63 to 69 s each on one H100.", "HSE06 single point of the host alone in the dipole's cell, with a search for lower electronic states, in our DFT code (576 atoms): 66 s on one H100.", "r²SCAN relaxation of carriers that the clean core traps, in the dipole's cell, with a search for lower electronic states, in our DFT code, 2 runs (576 atoms): 40 to 42 s each on one H100.", "HSE06 single point of carriers that the clean core traps, in the dipole's cell, with a search for lower electronic states, in our DFT code (576 atoms): 70 s on one H100.", "dielectric-dependent r²SCAN hybrid single point of the defect in the dipole's cell, with a search for lower electronic states, in our DFT code (576 atoms): 89 s on one H100.", "dielectric-dependent r²SCAN hybrid single point of the host alone in the dipole's cell, with a search for lower electronic states, in our DFT code (576 atoms): 89 s on one H100.", "r²SCAN relaxation of the host alone in the perfect supercell, with a search for lower electronic states, in our DFT code (576 atoms): 31 s on one H100.", "r²SCAN relaxation of the defect in the perfect supercell, with a search for lower electronic states, in our DFT code, 3 runs (576 atoms): 33 to 47 s each on one H100.", "HSE06 single point of the defect in the perfect supercell, with a search for lower electronic states, in our DFT code (576 atoms): 64 s on one H100.", "HSE06 single point of the host alone in the perfect supercell, with a search for lower electronic states, in our DFT code (576 atoms): 67 s on one H100.", "dielectric-dependent r²SCAN hybrid single point of the defect in the perfect supercell, with a search for lower electronic states, in our DFT code (576 atoms): 94 s on one H100.", "dielectric-dependent r²SCAN hybrid single point of the host alone in the perfect supercell, with a search for lower electronic states, in our DFT code (576 atoms): 93 s on one H100."]}